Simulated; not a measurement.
{"formula": "Ca3Al2N4", "space_group": "Pnna", "property": "orbital make-up of the electronic states", "method": {"name": "r²SCAN, with Löwdin's projections of the states", "program": "our DFT code", "known_error": "In our tests on 61 crystals, our DFT code and VASP agreed within 0.05 eV on a centre and 1 point on a share nine times in ten, but another choice of orbitals often changes a share by 10 to 60% of itself, and typically moves a centre by 0.1 eV, or by 0.3 for an early metal's d and 0.7 for a metal's p."}, "notes": ["Our DFT code projects the states on free atoms' orbitals, made orthogonal by Löwdin's method, and our own script averages over energy, so counts and shares are approximate.", "A shell's centre is the mean energy of the middle 80% of its filled states, over all its element's atoms, and its marks are the means around their 10% and 90% points. Its count includes its share of the bonds, so a formally empty shell has one too.", "What a shell has below the lowest energy that is counted, as in the 2s bands of N, O and F, is left out, so its count can be short.", "Energies are from the valence-band top, and states are counted down to −12 eV. A shell may have gaps between its marks, so its centre is a mean and needn't be a level. Weight in a distant band can pull a mark far out, and the centre too.", "The shares of the highest filled and the lowest empty state are means over any states that are degenerate with them. Those within 0.3 eV can differ, since a flatter band nearby can outweigh that state.", "The empty d shell of Ca is projected on for the shares, and not for the counts.", "The d shell of Ca is wide enough to take in part of the neighbours' states, so its weight in the filled states can be too high.", "The remaining notes are on the crystal's structure and ground state.", "The gap in r²SCAN is typically 20 to 30% too narrow, by our tests."], "caution": "Some of these results are doubtful; see the notes after them.", "structure": {"cell": {"a": 5.637, "b": 9.724, "c": 9.019}, "sites": [["Ca", "4c", 0.25, 0, 0.0969], ["Ca", "8e", 0.1173, 0.1548, 0.4148], ["Al", "4c", 0.25, 0, 0.7703], ["Al", "4d", 0.6661, 0.25, 0.25], ["N", "8e", 0.0086, 0.0963, 0.6663], ["N", "8e", 0.1194, 0.6466, 0.6231]], "relaxed_in": "r²SCAN", "starting_structure": "a calculated one from the Open Quantum Materials Database"}, "values": {"filled_shells": {"Al 3p": {"electrons_per_atom": 0.9, "centre_eV": -2.72, "lower_mark_eV": -3.7, "upper_mark_eV": -1.4}, "N 2p": {"electrons_per_atom": 4.7, "centre_eV": -1.69, "lower_mark_eV": -3.8, "upper_mark_eV": -0.4}}, "shares_within_0.3_eV_of_the_valence_band_top_percent": {"N 2p": 87, "Ca 3d": 9, "the rest": 3}, "shares_within_0.3_eV_of_the_conduction_band_bottom_percent": {"Ca 3d": 27, "N 2p": 5, "Al 3p": 3, "the rest": 64}, "shares_of_the_highest_filled_state_percent": {"N 2p": 89, "Ca 3d": 8, "the rest": 3}, "shares_of_the_lowest_empty_state_percent": {"Ca 3d": 19, "Al 3p": 2, "N 2p": 2, "the rest": 77}}, "ground_state": {"method": "r²SCAN", "program": "our DFT code", "energy_above_hull_meV_per_atom": 9, "magnetic_order": "none"}, "notes_on_the_results": {"notes": ["The rest of the states lies in shells that aren't named, such as most elements' outer s, or in no orbital, as between the atoms. At the conduction-band bottom it is so large that the named shells are a poor description. Most metals' empty p shells aren't projected on, so their neighbours' counts and shares take in part of that weight.", "The remaining notes are on the crystal's structure and ground state.", "The crystal lies 9 meV per atom above another structure of this formula, a measured one (COD 4321678) in space group P2_12_12_1."]}, "run_times": {"this_property": ["Our DFT code, r²SCAN single point with density of states, 2 runs (36 atoms, 45 k-points, 360-point k-mesh for the density of states): 52 to 72 s each on 16 vCPUs.", "Of these, the runs added for the analysis of the shells (methods run: r²SCAN) used 14 vCPU-minutes.", "Of these, the runs added for the analysis of the band edges (methods run: r²SCAN) used 19 vCPU-minutes.", "A calculation may also rest on runs that weren't added for it."]}}